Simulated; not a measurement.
{"formula": "Y8AsTe4Se3", "space_group": "R-3m", "property": "relaxed structure and formation energy", "method": {"name": "r²SCAN+rVV10", "program": "dft"}, "notes": ["A learned potential took the relaxation's first steps, and DFT finished it. No distortion of lower symmetry was looked for, except any that an order of spins or orbitals brings, so the crystal may be unstable against one.", "The values with spin–orbit coupling rest on a further run, with no atom moved. All the others leave it out.", "The hull is built from a list of measured and predicted phases of these elements, in the same method. Most of those were relaxed by a learned potential and then loosely by DFT, which in a few left the potential's cell as it was.", "In our tests the cohesive energies of 22 transition metals missed by 0.4 eV per atom on average, and a compound carries its elements' errors in proportion.", "The states at the Fermi level are averaged over about 0.1 eV.", "A label such as Y1 counts that element's sites, in the structure's order.", "Our list of phases has no other structure of this formula, so none was compared."], "structure": {"cell": {"a": 8.359, "c": 20.937}, "sites": [["Y", "6c", 0, 0, 0.2614], ["Y", "18h", 0.1642, 0.8358, 0.0717], ["As", "3a", 0, 0, 0], ["Te", "3b", 0, 0, 0.5], ["Te", "9d", 0.5, 0, 0.5], ["Se", "9e", 0.5, 0, 0]], "relaxed_in": "r²SCAN+rVV10", "before_relaxation": {"source": "a calculated one from the Alexandria database", "space_group": "R-3m", "cell": {"a": 8.41, "c": 21.076}, "sites": [["Y", "6c", 0, 0, 0.2617], ["Y", "18h", 0.1642, 0.8358, 0.0715], ["As", "3a", 0, 0, 0], ["Te", "3b", 0, 0, 0.5], ["Te", "9d", 0.5, 0, 0.5], ["Se", "9e", 0.5, 0, 0]]}}, "values": {"formation_energy_eV_per_atom": -1.807, "energy_above_hull_meV_per_atom": 27, "cohesive_energy_eV_per_atom": 5.3, "band_gap_eV": 0.0, "states_at_fermi_level_per_eV_per_atom": 0.36, "unenhanced_sommerfeld_coefficient_mJ_per_K2_per_mol_of_atoms": 0.84, "density_g_per_cm3": 6.03, "volume_Å3_per_atom": 26.39, "magnetic_order": "none", "formation_energy_with_spin_orbit_eV_per_atom": -1.802, "band_gap_with_spin_orbit_eV": 0.0, "states_at_fermi_level_with_spin_orbit_per_eV_per_atom": 0.36, "dimensions_of_bonding": 3, "is_polar": false, "nearest_neighbours_Å": {"Y–As": 2.81, "Y–Se": 2.84, "Y–Te": 3.11}, "neighbours": {"Y1": "3 Se at 2.84 Å and 3 Te at 3.12 Å [YSe₃Te₃ octahedron, angles 84 to 95°]", "Y2": "1 As at 2.81 Å, 2 Se at 2.86 Å and 3 Te (2 at 3.11 and 1 at 3.15 Å) [YAsSe₂Te₃ octahedron, angles 84 to 95°]", "As": "6 Y at 2.81 Å", "Te1": "6 Y at 3.15 Å", "Te2": "6 Y (4 at 3.11 and 2 at 3.12 Å)", "Se": "6 Y (2 at 2.84 and 4 at 2.86 Å)"}, "shortest_distances_of_other_pairs_Å": {"Y–Y": 3.83}, "lowest_mixture_of_other_formulas": [{"formula": "Y2TeSe", "space_group": "P6_3/mmc", "share_of_atoms": 0.75, "formation_energy_eV_per_atom": -1.85, "structure_is_by_analogy": true}, {"formula": "Y2AsTe", "space_group": "P6_3/mmc", "share_of_atoms": 0.25, "formation_energy_eV_per_atom": -1.787, "structure_is_by_analogy": true}], "energy_above_that_mixture_meV_per_atom": 27}, "notes_on_the_results": {"notes": ["Through its 3 Te and 3 Se, Y1 shares edges with 12 Y, and corners with 6 Y (Y–Se/Te–Y 180°). Through its 1 As, 3 Te and 2 Se, Y2 shares edges with 12 Y, and corners with 6 Y (Y–As/Se/Te–Y 180°).", "The formation energy is relative to hcp Y (ferromagnetic in r²SCAN+rVV10, unlike the real metal; the moments lower that metal by about 40 meV per Y atom), grey As, trigonal Te and trigonal Se.", "No lower state came from starting with parallel spins."], "on_the_method": {"known_error": "On compounds with a large volume per atom in our tests, it missed measured formation enthalpies by 0.06 eV per atom and volumes by 1.7% on average. Its competing phases and elements may have used any of our builds. Put on one zero, their energies agreed within 0.13 meV per atom in nine of ten, but about one magnetic run in fifty ended in another state."}}, "run_times": {"relaxation_and_ground_state": ["The learned potential PET-MAD, first guess at the structure, which DFT may not use (16 atoms): 13 s on 4 vCPUs (Intel Xeon).", "r²SCAN+rVV10 single point, 2 runs (16 atoms): 14 s (108 k-points, light settings) and 17 s (3×3×3 k-mesh, spin-polarised) on 4 vCPUs (Intel Xeon).", "r²SCAN+rVV10 single point, 3 runs (16 atoms): from 10 s (108 k-points, spin-polarised, light settings) to 37 s (8×8×8 k-mesh) on 16 vCPUs (Intel Xeon), summing to 66 s.", "r²SCAN+rVV10 relaxation (16 atoms, 98 k-points, 5 steps): 24 s on 16 vCPUs (Intel Xeon).", "r²SCAN+rVV10 single point with band energies (16 atoms, 5×5×5 k-mesh, bands at 65 k-points): 35 s on 16 vCPUs (Intel Xeon).", "r²SCAN+rVV10 single point with density of states (16 atoms, 4×4×4 k-mesh, 8×8×8 k-mesh for the density of states): 20 s on 16 vCPUs (Intel Xeon).", "r²SCAN+rVV10+SOC single point with density of states (16 atoms, 4×4×4 k-mesh, 8×8×8 k-mesh for the density of states): 76 s on 16 vCPUs (Intel Xeon).", "Together these used 62 vCPU-minutes."]}}